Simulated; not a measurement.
{"formula": "Ba2Sr6Ca3", "space_group": "Immm", "property": "magnetic ground state among collinear orders", "method": {"name": "r²SCAN", "program": "dft", "known_error": "On metals with no moment on V to Ni or in an f shell in our tests, it told rightly whether a magnet has a net moment or is an antiferromagnet in 4 of 7, gave moments to 7 of 18 that have no magnetic order, and made weak magnets' moments several times too large. Its competing phases and elements may have used any of our builds. Put on one zero, their energies agreed within 0.13 meV per atom in nine of ten, but about one magnetic run in fifty ended in another state."}, "notes": ["The moments are spins alone, and a site's is that within a sphere whose radius is about 0.4 of its atom's shortest bond.", "A label such as Sr1 counts that element's sites, in the structure's order.", "The polarisation is averaged over about 0.1 eV."], "caution": "Some of these results are doubtful; see the notes after them.", "structure": {"cell": {"a": 6.711, "b": 9.197, "c": 20.214}, "sites": [["Ba", "4i", 0, 0, 0.1727], ["Sr", "4g", 0, 0.2675, 0], ["Sr", "8l", 0, 0.2272, 0.3581], ["Ca", "2b", 0, 0.5, 0.5], ["Ca", "4j", 0.5, 0, 0.3097]], "relaxed_in": "r²SCAN", "starting_structure": "a calculated one from the Alexandria database"}, "values": {"magnetic_order": "ferrimagnetic", "kind_of_order_is_decided_in_this_method": false, "net_moment_μB_per_formula_unit": 0.32, "magnetisation_T": 0.006, "site_moments_μB": {"Sr1": 0.03, "Ca1": 0.07, "Ca2": -0.05}, "spin_polarisation_at_fermi_level_percent": 4, "list_of_orders": [{"order": "parallel spins", "energy_meV_per_magnetic_atom": 0}, {"order": "spins opposed in all of the Ba–Ba pairs at 6.49 Å (0.2 μB on Ba)", "energy_meV_per_magnetic_atom": 37}, {"order": "no moments", "energy_meV_per_magnetic_atom": 60}]}, "ground_state": {"method": "r²SCAN", "program": "dft", "energy_above_hull_meV_per_atom": 78}, "notes_on_the_results": {"notes": ["A rougher run with slight opposed spins ended close enough in energy to parallel spins that those may not be the lowest, so the kind of order isn't decided.", "A second start reached a lower form with another magnetic state, so the kind of order isn't decided.", "By their coarse meshes of k-points, the list's energies can be several meV off.", "Started from a learned potential's guess instead, DFT relaxes the crystal into another form, with space group Immm and 55.79 Å³ per atom, which is 3 meV per atom lower. That form is ferromagnetic, with moments of up to 0.07 μB within atomic spheres.", "Another structure of this formula, one from Alexandria in space group R-3m, lies 56 meV per atom below the crystal.", "Spins are parallel out to 4.28 Å, and opposed in all of the Ca2–Sr1 pairs at 4.40 Å and in none of the Sr1–Sr1 pairs at 4.92 Å. DFT often gives a metal weak moments that the real one lacks, so this one's may not be real.", "This is the lowest state found from seven collinear starts. The list's distances and energies, per magnetic atom, are from rougher runs with fewer k-points, on the structure relaxed from parallel spins. With the two compared states relaxed and with the full k-points, the best other state whose large spins aren't parallel lies 29 meV per magnetic atom higher. One rougher run, whose opposed spins are slight within the atomic spheres, ended 5.5 meV per magnetic atom above parallel spins, and isn't counted among the other states. So parallel spins may lead by less or not at all. The atoms that count as magnetic here are 1/3 of the Sr and all of the Ca."]}}